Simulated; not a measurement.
{"formula": "C10H12Cl2CuO6", "space_group": "C2/c", "property": "magnetic ground state among collinear orders", "method": {"name": "r²SCAN+rVV10", "program": "dft", "known_error": "On insulators without a U in our tests, it told rightly whether a magnet has a net moment or is an antiferromagnet in 124 of 135, missed measured ordered moments by 0.4 μB on average, and gave an order to 9 of 22 that really have none. Its competing phases and elements may have used one too. Put on one zero, their energies agreed within 0.13 meV per atom in nine of ten, but about one magnetic run in fifty ended in another state."}, "notes": ["The moments are spins alone, and a site's is that within a sphere whose radius is about 0.4 of its atom's shortest bond.", "A label such as O1 counts that element's sites, in the structure's order.", "r²SCAN binds monovalent Cu in oxides too weakly against divalent Cu and the metal, by about 0.1 eV for each Cu atom in our test against measurement. So it makes Cu₂O unstable against CuO and Cu, though the real one is stable. r²SCAN binds monovalent Cu in halides too weakly against divalent Cu and the metal, by 0.3 to 0.5 eV for each Cu atom in our tests against measurement. So it makes the real CuCl, CuBr and CuI unstable, and halides with less Cu too stable.", "Without a U, the gap in r²SCAN+rVV10 of a compound with moments on an open d shell can be several times too narrow."], "caution": "Some of these results are doubtful; see the notes after them.", "structure": {"cell": {"a": 17.075, "b": 7.626, "c": 9.987, "beta": 108.81}, "sites": [["Cu", "4e", 0, 0.057, 0.25], ["H", "8f", 0.098, 0.0835, 0.0753], ["H", "8f", 0.129, 0.2166, 0.6567], ["H", "8f", 0.1948, 0.113, 0.8109], ["H", "8f", 0.2026, 0.0772, 0.5094], ["H", "8f", 0.2258, 0.3072, 0.3506], ["H", "8f", 0.2672, 0.0392, 0.1576], ["C", "8f", 0.0303, 0.2861, 0.8244], ["C", "8f", 0.0305, 0.3972, 0.3246], ["C", "8f", 0.0603, 0.4439, 0.8913], ["C", "8f", 0.1668, 0.0998, 0.6964], ["C", "8f", 0.2316, 0.0814, 0.6241], ["O", "8f", 0.0502, 0.1358, 0.8794], ["O", "8f", 0.05, 0.2483, 0.3799], ["O", "8f", 0.115, 0.0524, 0.1752], ["Cl", "8f", 0.1307, 0.4424, 0.0589]], "relaxed_in": "r²SCAN+rVV10", "starting_structure": "a measured one from the Crystallography Open Database"}, "values": {"magnetic_order": "antiferromagnetic", "kind_of_order_is_decided_in_this_method": true, "net_moment_μB_per_formula_unit": 0.0, "site_moments_μB": {"Cu": [0.73, -0.73], "O1": [0.05, -0.05], "O2": [0.05, -0.05]}, "list_of_orders": [{"order": "the ground state's order (spins opposed in none of the Cu–Cu pairs at 5.07 Å, all at 7.63 Å and half at 8.89 Å)", "energy_meV_per_magnetic_atom": -4.9}, {"order": "spins opposed in half of the Cu–Cu pairs at 5.07 Å, all at 7.63 Å and none at 8.89 Å", "energy_meV_per_magnetic_atom": -4.9}, {"order": "spins opposed in half of the Cu–Cu pairs at 5.07 Å, all at 7.63 Å and all at 8.89 Å", "energy_meV_per_magnetic_atom": -4.9}, {"order": "spins opposed in all of the Cu–Cu pairs at 5.07 Å, all at 7.63 Å and half at 8.89 Å", "energy_meV_per_magnetic_atom": -4.9}, {"order": "parallel spins", "energy_meV_per_magnetic_atom": 0}]}, "ground_state": {"method": "r²SCAN+rVV10", "program": "dft", "energy_above_hull_meV_per_atom": 262}, "notes_on_the_results": {"notes": ["By their coarse meshes of k-points, the list's energies can be several meV off.", "Its volume ends 8% smaller than in the measured structure from which it began. The calculation leaves out thermal and zero-point expansion.", "Spins are parallel out to 5.07 Å, and opposed in all of the Cu–Cu pairs at 7.63 Å and in all at 8.40 Å.", "This is the lowest state found from ten collinear starts. The list's distances and energies, per Cu, are from rougher runs with fewer k-points, on the structure relaxed from parallel spins. With the full k-points, and relaxed only where that promised a gain, this state lies 4.9 meV per Cu below parallel spins. Relaxing this order promised next to no gain, so its structure is the one to which the parallel start relaxed. The list leaves out further states, from 0.0 up."]}}